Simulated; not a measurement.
{"formula": "Mn4FeGe3", "space_group": "P-31m", "property": "orbital make-up of the electronic states", "method": {"name": "r²SCAN, with Löwdin's projections of the states", "program": "our DFT code", "known_error": "In our tests on 61 crystals, our DFT code and VASP agreed within 0.05 eV on a centre and 1 point on a share nine times in ten, but another choice of orbitals often changes a share by 10 to 60% of itself, and typically moves a centre by 0.1 eV, or by 0.3 for an early metal's d and 0.7 for a metal's p."}, "notes": ["Our DFT code projects the states on free atoms' orbitals, made orthogonal by Löwdin's method, and our own script averages over energy, so counts and shares are approximate.", "A shell's centre is the mean energy of the middle 80% of its filled states, over all its element's atoms, and its marks are the means around their 10% and 90% points. Its count includes its share of the bonds, so a formally empty shell has one too.", "Energies are from the Fermi level, and states are counted down to −12 eV, or −17 for Ge 4s and Ge 4p. A shell may have gaps between its marks, so its centre is a mean and needn't be a level. Weight in a distant band can pull a mark far out, and the centre too.", "Densities of states are of both spins, and are converged to about 5%, except beside narrow peaks and in dips. Those at the Fermi level are averaged over about 0.1 eV, so beside a steep edge they take in its tail.", "The rest of the states lies in shells that aren't named, such as most elements' outer s, or in no orbital, as between the atoms. Most metals' empty p shells aren't projected on, so their neighbours' counts and shares take in part of that weight.", "The remaining notes are on the crystal's structure and ground state.", "r²SCAN can give a metal moments that are too large, or that the real one lacks, and can choose the wrong order.", "r²SCAN's large moments on Mn made several metals' volumes over 5% too large in our tests."], "structure": {"cell": {"a": 7.196, "c": 4.946}, "sites": [["Mn", "2c", "1/3", "2/3", 0], ["Mn", "6k", 0.2422, 0, 0.2501], ["Fe", "2d", "1/3", "2/3", 0.5], ["Ge", "6k", 0.3939, 0, 0.7448]], "relaxed_in": "r²SCAN", "starting_structure": "a calculated one from the Materials Project"}, "values": {"filled_shells": {"Mn 3d": {"electrons_per_atom": 5.8, "centre_eV": -2.79, "lower_mark_eV": -4.7, "upper_mark_eV": -1.0}, "Fe 3d": {"electrons_per_atom": 6.9, "centre_eV": -2.52, "lower_mark_eV": -4.8, "upper_mark_eV": -0.8}, "Ge 4s": {"electrons_per_atom": 1.5, "centre_eV": -9.8, "lower_mark_eV": -11.9, "upper_mark_eV": -4.8}, "Ge 4p": {"electrons_per_atom": 3.3, "centre_eV": -4.25, "lower_mark_eV": -7.4, "upper_mark_eV": -1.5}}, "states_at_the_fermi_level_per_eV_per_atom": 0.38, "mean_states_per_eV_per_atom_in_ranges_from_the_fermi_level": {"−1.5 to 0 eV": 0.56, "−0.3 to 0 eV": 0.41, "0 to 0.3 eV": 0.39, "0 to 1.5 eV": 0.63}, "shares_at_the_fermi_level_percent": {"Mn 3d": 52, "Fe 3d": 21, "Ge 4p": 16, "Ge 4s": 4, "the rest": 8}, "states_at_the_fermi_level_per_eV_per_atom_of_its_element": {"Mn 3d": 0.39, "Fe 3d": 0.63, "Ge 4s": 0.036, "Ge 4p": 0.16}}, "ground_state": {"method": "r²SCAN", "program": "our DFT code", "energy_above_hull_meV_per_atom": 0, "magnetic_order": "ferromagnetic"}, "notes_on_the_results": {"notes": ["Within 1.5 eV of the Fermi level the density of states, per eV and atom and averaged over about 0.1 eV, is highest (0.94) at the upper end of that range. Within 1.5 eV of the Fermi level it is lowest (0.36) at +0.10 eV."]}, "run_times": {"this_property": ["Our DFT code, r²SCAN single point with density of states (16 atoms, 252 k-points, 1,573-point k-mesh for the density of states, spin-polarised): 75 s on 16 vCPUs (AMD EPYC)."]}}